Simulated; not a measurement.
{"formula": "Ce2CuIn8", "space_group": "P4/mmm", "property": "magnetic ground state among collinear orders", "method": {"name": "r²SCAN", "program": "dft", "known_error": "On compounds of Ce, Yb and the actinides in our tests, it told rightly whether a magnet has a net moment or is an antiferromagnet in 29 of 41, and gave moments to 30 of 43 that have no magnetic order."}, "notes": ["The moments are spins alone, and a site's is that within a sphere whose radius is about 0.4 of its atom's shortest bond.", "r²SCAN leaves the 4f electron of trivalent Ce at the Fermi level, which can make an insulator a metal. A partly filled 4f shell has several states in r²SCAN, and a calculation can end in one that is up to 0.1 eV per atom above the lowest.", "r²SCAN can give a metal moments that are too large, or that the real one lacks, and can choose the wrong order.", "The moment on Ce is the spin alone, without the orbital moment, which opposes the spin and is usually larger."], "caution": "Some of these results are doubtful; see the notes after them.", "values": {"magnetic_order": "antiferromagnetic", "kind_of_order_is_decided_in_this_method": true, "net_moment_μB_per_formula_unit": 0.0, "site_moments_μB": {"Ce": [0.97, -0.97]}, "list_of_orders": [{"order": "the ground state's order (spins opposed in all of the Ce–Ce pairs at 4.66 Å, all at 4.73 Å and all at 7.50 Å)", "energy_meV_per_magnetic_atom": -9.5}, {"order": "spins opposed in none of the Ce–Ce pairs at 4.66 Å, half at 4.73 Å and all at 7.50 Å", "energy_meV_per_magnetic_atom": -8.6}, {"order": "spins opposed in all of the Ce–Ce pairs at 4.66 Å, all at 4.73 Å and none at 7.50 Å", "energy_meV_per_magnetic_atom": -6.9}, {"order": "spins opposed in none of the Ce–Ce pairs at 4.66 Å, half at 4.73 Å and none at 7.50 Å", "energy_meV_per_magnetic_atom": -6.6}, {"order": "parallel spins", "energy_meV_per_magnetic_atom": 0}]}, "structure": {"cell": {"a": 4.73, "c": 12.162}, "sites": [["Ce", "2g", 0, 0, 0.3082], ["Cu", "1a", 0, 0, 0], ["In", "2e", 0, 0.5, 0.5], ["In", "2h", 0.5, 0.5, 0.3055], ["In", "4i", 0, 0.5, 0.1218]], "relaxed_in": "r²SCAN", "starting_structure": "a calculated one from the Open Quantum Materials Database"}, "ground_state": {"method": "r²SCAN", "program": "dft", "energy_above_hull_meV_per_atom": 2}, "notes_on_the_results": {"notes": ["By their coarse meshes of k-points, the list's energies can be several meV off.", "One compound that might be among its lowest competing phases, Ce₅Cu₂In₁₉ (structure by analogy, space group P4/mmm, with 26 atoms in its primitive cell), went uncalculated, so the energy above the hull may be too low.", "Spins are opposed in all of the Ce–Ce pairs at 4.66 Å and in all at 4.73 Å.", "This is the lowest state found from 13 collinear starts. The list's distances and energies, per Ce, are from rougher runs with fewer k-points, on the structure relaxed from parallel spins. With the full k-points, and relaxed only where that promised a gain, this state lies 11.2 meV per Ce below parallel spins. The list leaves out further states, from −6.3 up."]}}